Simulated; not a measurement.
{"formula": "Ti2NbP2", "space_group": "P4/mbm", "property": "relaxed structure and formation energy", "method": {"name": "r²SCAN", "program": "dft", "known_error": "On compounds other than oxides and halides in our tests, it missed measured formation enthalpies by 0.06 eV per atom and volumes by 1.6% on average. Its competing phases and elements may have used any of our builds. Put on one zero, their energies agreed within 0.13 meV per atom in nine of ten, but about one magnetic run in fifty ended in another state."}, "notes": ["A learned potential took the relaxation's first steps, and DFT finished it. No distortion of lower symmetry was looked for, except any that an order of spins or orbitals brings, so the crystal may be unstable against one.", "The hull is built from a list of measured and predicted phases of these elements, in the same method. Most of those were relaxed by a learned potential and then loosely by DFT, which in a few left the potential's cell as it was.", "In our tests the cohesive energies of 22 transition metals missed by 0.4 eV per atom on average, and a compound carries its elements' errors in proportion.", "The states at the Fermi level are averaged over about 0.1 eV.", "The formation energy is relative to ω-Ti (lower in r²SCAN than its usual form), bcc Nb and black P (measured enthalpies usually start from red P or else from white P, which lies higher).", "Our list of phases has no other structure of this formula, so none was compared."], "structure": {"cell": {"a": 6.582, "c": 3.399}, "sites": [["Ti", "4g", 0.1579, 0.6579, 0], ["Nb", "2b", 0, 0, 0.5], ["P", "4h", 0.3606, 0.8606, 0.5]], "relaxed_in": "r²SCAN", "before_relaxation": {"source": "a calculated one from the Alexandria database", "space_group": "P4/mbm", "cell": {"a": 6.614, "c": 3.39}, "sites": [["Ti", "4g", 0.1575, 0.6575, 0], ["Nb", "2b", 0, 0, 0.5], ["P", "4h", 0.3609, 0.8609, 0.5]]}}, "values": {"formation_energy_eV_per_atom": -1.114, "energy_above_hull_meV_per_atom": 74, "cohesive_energy_eV_per_atom": 5.63, "band_gap_eV": 0.0, "states_at_fermi_level_per_eV_per_atom": 0.6, "unenhanced_sommerfeld_coefficient_mJ_per_K2_per_mol_of_atoms": 1.42, "density_g_per_cm3": 5.65, "volume_Å3_per_atom": 14.73, "magnetic_order": "none", "dimensions_of_bonding": 3, "is_polar": false, "nearest_neighbours_Å": {"Nb–P": 2.54, "Ti–P": 2.54}, "neighbours": {"Ti": "6 P (2 at 2.54 and 4 at 2.59 Å), 3 Ti (1 at 2.94 and 2 at 3.40 Å) and 4 Nb at 3.01 Å [distorted TiP₆ trigonal prism]", "Nb": "4 P at 2.54 Å, 8 Ti at 3.01 Å and 2 Nb at 3.40 Å", "P": "6 Ti (2 at 2.54 and 4 at 2.59 Å), 2 Nb at 2.54 Å and 1 P at 2.59 Å"}, "lowest_mixture_of_other_formulas": [{"formula": "Ti3P2", "space_group": "Pnma", "share_of_atoms": 0.5, "formation_energy_eV_per_atom": -1.274, "structure_is_by_analogy": true}, {"formula": "TiNbP", "space_group": "Pnma", "share_of_atoms": 0.3, "formation_energy_eV_per_atom": -1.097, "structure_is_by_analogy": true}, {"formula": "NbP", "space_group": "I4_1md", "share_of_atoms": 0.2, "formation_energy_eV_per_atom": -1.107, "structure_is_from": "the Materials Project"}], "energy_above_that_mixture_meV_per_atom": 74}, "notes_on_the_results": {"notes": ["Through its 6 P, Ti shares faces with 3 Ti, edges with 6 Ti and 4 Nb, and corners with 8 Ti (Ti–P–Ti 144°) and 4 Nb. Through its 4 P, Nb shares edges with 8 Ti, and corners with 8 Ti and 4 Nb (Nb–P–Nb 132°).", "No lower state came from starting with parallel or opposed spins."]}, "run_times": {"relaxation_and_ground_state": ["The learned potential PET-MAD, first guess at the structure, which DFT may not use (10 atoms): 10 s on 4 vCPUs (AMD EPYC).", "r²SCAN single point, 9 runs: from 7 s (10 atoms, 216 k-points, light settings) to 26 s (20 atoms, 108 k-points, spin-polarised, light settings) on 4 vCPUs (AMD EPYC), summing to 2.2 min.", "r²SCAN single point, 2 runs (20 atoms, 108 k-points, spin-polarised, light settings): 13 to 15 s each on 16 vCPUs (AMD EPYC).", "r²SCAN relaxation (10 atoms, 252 k-points, 6 steps): 16 s on 4 vCPUs (AMD EPYC).", "r²SCAN single point with band energies (10 atoms, 300 k-points, bands at 160 k-points): 6 s on 16 vCPUs (AMD EPYC).", "Together these used 20 vCPU-minutes."]}}